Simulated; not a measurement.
{"formula": "BiSbTe3", "space_group": "P2/m", "property": "point defect", "of": {"defect": "Sb on Bi's site"}, "method": {"name": "HSE06 supercell at one k-point, with the atoms relaxed from where r²SCAN+rVV10 left them after a search in PBEsol, and corrected for its size, with r²SCAN+rVV10's changes of energy in a larger supercell of 100 atoms", "program": "VASP 6.6.1, with our DFT code for the band gap and the permittivities, and pydefect 0.10.1 for the correction", "known_error": "This sort of defect wasn't checked systematically, but donors' levels deeper than 0.1 eV were 0.3 eV from measured ones on average, and anion vacancies' 0.5 eV; those tests had no larger supercell and no relaxation in the hybrid."}, "notes": ["An electron that might trap itself beside it wasn't sought. Only the nearest neighbours are listed, so longer bonds may be left out.", "The remaining notes are on the crystal's structure and ground state.", "The ground state's two gaps alone don't show whether spin–orbit coupling has inverted the bands.", "Without spin–orbit coupling, the gap in r²SCAN+rVV10 of a compound of Pb, Bi or Po can be far wider than the real one, as it is in PbTe and Bi₂Te₃.", "With spin–orbit coupling a gap in r²SCAN+rVV10 is usually too narrow, unless the bands are inverted, so it needn't be nearer the real one than the gap without."], "caution": "Some of these results are doubtful; see the notes after them.", "structure": {"cell": {"a": 7.521, "b": 4.338, "c": 10.715, "beta": 103.49}, "sites": [["Bi", "2m", 0.3964, 0, 0.1946], ["Sb", "2n", 0.1015, 0.5, 0.8087], ["Te", "1a", 0, 0, 0], ["Te", "1e", 0.5, 0.5, 0], ["Te", "2m", 0.207, 0, 0.6467], ["Te", "2n", 0.2762, 0.5, 0.3593]], "relaxed_in": "r²SCAN+rVV10", "starting_structure": "an ordered model of a disordered alloy, made by putting other elements into a structure from the Materials Project or the Crystallography Open Database and relaxing it with the learned potential PET-OMat"}, "values": {"host_band_gap_eV": 0.64, "stable_charges": [0], "transition_levels": []}, "ground_state": {"method": "r²SCAN+rVV10", "program": "our DFT code", "energy_above_hull_meV_per_atom": 0, "magnetic_order": "none"}, "notes_on_the_results": {"notes": ["Charges from +2 to −2 were calculated, in a supercell of 50 atoms whose images lie 11.5 Å apart. There, at one mean-value k-point, away from Γ, VASP relaxed 30 defect structures with PBEsol, and then, with r²SCAN+rVV10, the best at each charge that the defect held. A relaxation stops, often at its first step in the second functional, once it is predicted to gain under 4 meV more in the first or 8 meV in the second, and that gain is counted. One that runs out of steps may have up to 50 meV left. The size correction (after Kumagai and Oba) uses a static permittivity of 23 to 154 by axis, from our DFT code's perturbation theory with r²SCAN. That functional gives this crystal a direct gap of only 0.49 eV, so the permittivity is a rough one, from a coarse k-mesh that avoids the points of high symmetry.", "VASP then relaxed the perfect cell and one of the defect's structures in HSE06, on the same lattice but without dispersion forces. The perfect cell's atoms moved by up to 0.06 Å, which gained 0.09 eV, and the defect's structures were given the same moves beforehand. The valence-band top is the perfect cell's highest level, moved by r²SCAN's step from its k-point to the true top. The gap of 0.64 eV is HSE06's by our DFT code on r²SCAN's structure, plus the 0.01 eV by which relaxing widened it at the cell's k-point. These values leave out spin–orbit coupling, which narrows the ground state's gap by 0.37 eV.", "With r²SCAN+rVV10, VASP also relaxed the states that are stable or nearly so in a larger supercell, of 100 atoms whose images lie 15.1 Å apart, and corrected them likewise. That changed their energies by +0.01 eV at 0. HSE06 wasn't run in that cell, and its energies at those charges are given the same changes.", "The defect is neutral at every Fermi level, with no level found in the gap. No positive state was found to be stable in the gap. No negative state was found to be stable in the gap.", "Counting from the valence-band top, the study from r²SCAN+rVV10's energies, in HSE06's gap of 0.63 eV on r²SCAN's structure, has no level in the gap.", "At a charge of 0, it has 6 Te at 2.94 to 3.20 Å, where Bi had 6 Te at 3.05 to 3.21 Å.", "The defect's own relaxation in HSE06 gained 0.01 eV at 0."]}, "run_times": {"this_property": ["Our DFT code, r²SCAN single point, 2 runs (10 atoms): 9 s (30 k-points) and 19 s (120 k-points) on 4 vCPUs (AMD EPYC).", "Our DFT code, r²SCAN single point with band energies (10 atoms, 72 k-points, bands at 124 k-points): 15 s on 16 vCPUs (AMD EPYC).", "Our DFT code, r²SCAN single point with band energies, 3 runs (10 atoms): from 14 s (70 k-points, bands at 4 k-points) to 20 s (72 k-points, bands at 33 k-points) on 4 vCPUs (AMD EPYC), summing to 49 s.", "Our DFT code, HSE06 single point with band energies (10 atoms, 50 k-points, bands at 7 k-points): 4.8 min on 16 vCPUs (AMD EPYC).", "Our DFT code, r²SCAN DFPT permittivity and Born charges with their ground state (10 atoms, 30 k-points): 2.0 min on 16 vCPUs (AMD EPYC).", "Our DFT code, r²SCAN DFPT Γ-point phonons with their ground state (10 atoms, 30 k-points): 6.3 min on 16 vCPUs (AMD EPYC).", "pydefect, finite-size charge corrections, 29 runs: 2 to 4 s each on 4 vCPUs (Intel Xeon), summing to 80 s.", "Its runs, timed or not, include those on the perfect crystal, and the semilocal search for the defect's structures."]}}